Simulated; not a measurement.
{"formula": "ZnGeAsP", "space_group": "Cc", "property": "point defect", "of": {"defect": "interstitial H"}, "method": {"name": "r²SCAN supercell at one k-point, searched from several starting structures in PBEsol, corrected for its size, and set against HSE06's band edges", "program": "VASP 6.6.1, with our DFT code for the band edges and the permittivity, and pydefect 0.10.1 for the correction", "known_error": "Hydrogen's levels were 0.07 eV from measured ones on average in eight semiconductors; formation energies were 0.5 eV off for Schottky and Frenkel pairs, nearly all in halides, and a like calculation of neutral oxygen vacancies was 0.8 eV off."}, "notes": ["Charges from +1 to −1 were calculated, in a supercell of 48 atoms whose images lie 10.3 Å apart. There, at one mean-value k-point, away from Γ, VASP relaxed eleven defect structures with PBEsol, and then, with r²SCAN, the best at each charge that the defect held. A relaxation stops, often at its first step in the second functional, once it is predicted to gain under 4 meV more in the first or 8 meV in the second, and that gain is counted. One that runs out of steps may have up to 50 meV left. The size correction (after Kumagai and Oba) uses a static permittivity of 13.3 to 13.7 by axis.", "H₂ is taken as no richer than at 1000 K and 1 bar, and all else is at 0 K.", "Only its likeliest places were calculated, so a lower one may have been missed. Only the nearest neighbours are listed, so longer bonds may be left out.", "The remaining notes are on the crystal's structure and ground state.", "The gap in r²SCAN is typically 20 to 30% too narrow, by our tests."], "structure": {"cell": {"a": 7.87, "b": 7.863, "c": 6.72, "beta": 125.5}, "sites": [["Zn", "4a", 0, 0.1345, 0], ["Ge", "4a", 0.0136, 0.3798, 0.5001], ["As", "4a", 0.1341, 0.1245, 0.7501], ["P", "4a", 0.1317, 0.3781, 0.2505]], "relaxed_in": "r²SCAN", "starting_structure": "a calculated one from the Open Quantum Materials Database"}, "values": {"host_band_gap_eV": 1.61, "stable_charges": [1, -1], "transition_levels": [{"charges": "+1/-1", "above_valence_band_eV": 0.95, "below_conduction_band_eV": 0.66}], "formation_energy_with_fermi_level_at_valence_band_top_eV": {"+1": 1.07, "0": 2.56, "-1": 2.97}, "formation_energy_with_fermi_level_in_mid_gap_eV": 1.87, "growth_for_these_energies": {"favours_the_defect": "most", "chemical_potentials_from_elements_at_0_K_eV": {"H": -0.71}, "in_equilibrium_with": ["H₂ gas at 1000 K and 1 bar"]}}, "ground_state": {"method": "r²SCAN", "program": "our DFT code", "energy_above_hull_meV_per_atom": 3, "magnetic_order": "none"}, "notes_on_the_results": {"notes": ["Aligned by the mean electrostatic potential, HSE06's valence-band top lies 0.23 eV below r²SCAN's, and its conduction-band bottom 0.21 eV above r²SCAN's, whose gap is 1.17 eV with the supercell's settings. Unless it is said below, a deep level stays put while those edges move, so its depth changes by that edge's shift.", "The level (+1/−1) takes more than one electron at once (negative U), and there the charge 0 lies 0.54 eV higher.", "At a charge of +1, it has 1 P at 1.43 Å. At a charge of −1, it has 1 Ge at 1.57 Å."]}, "run_times": {"this_property": ["Our DFT code, r²SCAN single point (8 atoms, 60 k-points): 8 s on 4 vCPUs (AMD EPYC).", "Our DFT code, HSE06 single point with band energies (8 atoms, 100 k-points, bands at 3 k-points): 98 s on 16 vCPUs (AMD EPYC).", "Our DFT code, r²SCAN single point with band energies (8 atoms, 128 k-points, bands at 4 k-points): 13 s on 4 vCPUs (AMD EPYC).", "Our DFT code, r²SCAN DFPT Γ-point phonons, permittivity and Born charges with their ground state (8 atoms, 128 k-points, 432-point k-mesh for the density and further k-points of its own for the field's response): 1.7 min on 16 vCPUs (AMD EPYC).", "pydefect, finite-size charge corrections, 11 runs: 2 s each on 4 vCPUs (AMD EPYC), summing to 22 s.", "Its runs, timed or not, include those on the perfect crystal, and any on an element, but not those behind its hull of competing phases."]}}